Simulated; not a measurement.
{"step": "Si2H6* → 2 SiH3*", "face": "Mo₃Si(110)", "about": "Part of a network of reactions for the thermal atomic layer deposition of Mo3Si on itself. The slab was cut from the crystal at rev-vdW-DF2's lattice (a = 4.891 Å), and is 6.7 Å thick, with its lowest 44% of atoms held and Si outermost. In rev-vdW-DF2 it had the lowest surface energy of 15 endings of 5 low-index faces that aren't polar, each in its smallest cell, at chemical potentials midway between those of the film's equilibria with its two neighbouring solids. In rev-vdW-DF2's tests of this slab with Cl, CO and an adatom, a finer k-mesh than the energies' moved an energy of adsorption by up to 0.008 eV (0.5%), a wider cell (where the site was the same) by 0.005 eV (0.3%), and more held layers by 0.05 eV (3.1%), where the percentages are of those energies' mean size.", "method": "Plane-wave PAW DFT in our DFT code. rev-vdW-DF2 made the structures and vibrations, from starts that learned potentials proposed, and r²SCAN+rVV10, optB88-vdW and RPBE are single points on those structures. optB88-vdW is close kin to rev-vdW-DF2, so their agreement shows little, and RPBE has no dispersion, so it binds large fragments too weakly. A star marks what is adsorbed. Each fragment is alone in its cell on a clean face, where a film that grows is crowded and rough. Energies are electronic, with no zero-point energy unless they say so. The slab is Mo48Si24, with its lowest 32 atoms held, in a cell of 1.35 nm² by 25 Å, with a dipole correction. Its k-mesh is 2×2 shifted for structures and 3×3 shifted for energies, which are extrapolated from a Gaussian smearing of 0.2 eV. Each energy had a search for lower electronic states. rev-vdW-DF2's also tested for a magnet, and the other methods have spin only where it found one. Wavenumbers are with the slab held still, so by the reduced mass the stretch of a bond to one of its atoms is too low, by up to about half where that atom is much the lighter. Reactants and products are each at their lowest found, and apart, from runs that aren't among those timed here. For a metal complex that any cycle doses, a whole silane, H2, O2, O3 and N2O, that is only among the forms in which it lands from the gas. Free molecules and solids were relaxed in rev-vdW-DF2 too, in cells and meshes of their own, and each method has one cutoff for them and the slab. Atoms count as bonded within 1.22 times the sum of their covalent radii plus 0.1 Å, and hollows of different stacking aren't told apart.", "search": "The learned potential PET-MAD began 18 scans and 40 guesses with the bonds half made, and refined the lowest, which it also tried at 24 other places. Another learned potential climbed from 32 copies of the lowest tops. DFT tried 2 of the lowest paths, and a lower one may exist. Moves between sites and conformers are taken to be faster than the step. One calculator jumped between all these structures, which is the likely cause of any warning on its trajectory's energy.", "known_errors": ["Against 15 barriers of small molecules on Ru, Rh, Ir and NiAl, derived from measurements (three are those of functionals that match molecular beams, one of them RPBE), the mean absolute error was 0.41 eV (46% of the mean size) in rev-vdW-DF2, 0.50 (55%) in r²SCAN+rVV10, 0.35 (39%) in optB88-vdW and 0.16 (18%) in RPBE. On average rev-vdW-DF2 put the 7 from the gas 0.56 eV (77%) too low, the 5 splittings on the surface 0.29 eV (31%) too low and the 3 recombinations 0.28 eV (22%) too high. In rev-vdW-DF2, 29 differences between them of over 0.2 eV (0.87 on average) were 58% off, and 86% had the right sign. So rev-vdW-DF2 missed our pass mark (0.2 eV and 25%, with differences under 50% off and 85% right in sign). RPBE met it. Trends between faces are barely tested. No measured case had a halogen, a precursor or a large ligand, or was on Mo or a silicide.", "A random 162 steps were searched again on PET-MAD alone, about three times as hard and from another seed. In rev-vdW-DF2 its top was over 0.1 eV lower (about 14% of a typical barrier) in 24, and that much higher in 11. Only 10 of the lower ones were converged saddles that lead to the products, and those were at most 0.5 eV lower.", "As a test of the program alone, VASP made r²SCAN+rVV10 single points on the same structures for 1099 steps of smaller fragments without spin. Its barriers differed from our DFT code's by a mean 0.004 eV (0.6% of their mean size), and by at most 0.03."], "outcome": "The top is a saddle that was converged on DFT's forces, with a negative curvature along its mode. DFT relaxations from its two sides gave the structures before and after it. Those could stop at 0.05 eV/Å, so either may be a shelf and no true minimum. The Si–Si distance is already 2.95 Å in the minimum before this saddle, which is past what counts as a bond. ", "top_above_the_reactants_eV": {"rev-vdW-DF2": 0.1, "r²SCAN+rVV10": 0.12, "optB88-vdW": 0.1, "RPBE": 0.11, "range": "0.02 eV, 19% of their mean size (0.02 eV without RPBE)"}, "top_above_the_free_molecule_eV": {"rev-vdW-DF2": -1.62, "r²SCAN+rVV10": -1.74, "optB88-vdW": -1.43, "RPBE": -0.71, "range": "1.03 eV, 75% of their mean size (0.31 eV without RPBE)", "signs": "agree"}, "rates": {"about": "By transition-state theory, at kT/h over the highest in free energy of the top and the two sides, with no tunnelling, diffusion or count of equivalent paths. Where two fragments meet, a constant is per site, and is to be multiplied by both coverages. The adsorbate's atoms vibrate harmonically on a rigid slab, with imaginary modes and those under 50 cm⁻¹ raised to that, which understates the entropy of what is loosely bound.", "°C": [200, 300, 400], "forward": {"rev-vdW-DF2_zero_point_change_to_the_top_eV": 0.0, "rev-vdW-DF2_prefactor_over_the_top_at_300_°C_per_s": "3.7e+12", "log10_rate_constant_per_s": {"rev-vdW-DF2": [11.5, 11.7, 11.8], "r²SCAN+rVV10": [11.2, 11.5, 11.6], "optB88-vdW": [11.5, 11.7, 11.9], "RPBE": [11.3, 11.6, 11.7], "range": [0.3, 0.2, 0.3], "range_without_RPBE": [0.3, 0.2, 0.3]}}, "backward": {"rev-vdW-DF2_zero_point_change_to_the_top_eV": 0.05, "rev-vdW-DF2_prefactor_over_the_top_at_300_°C_per_s": "3.8e+12", "log10_rate_constant_per_s": {"rev-vdW-DF2": [3.1, 4.8, 5.9], "r²SCAN+rVV10": [1.3, 3.3, 4.7], "optB88-vdW": [5.0, 6.3, 7.3], "RPBE": [4.0, 5.5, 6.5], "range": [3.7, 3.0, 2.6], "range_without_RPBE": [3.7, 3.0, 2.6]}}, "from_the_gas": {"about": "Of an ideal gas that is trapped at every collision, and then either leaves or takes this step, on 15 sites a nm².", "collisions_per_site_and_s_at_10_Pa": [10000.0, 9300.0, 8600.0], "log10_chance_per_collision": {"rev-vdW-DF2": [0.0, 0.0, 0.0], "r²SCAN+rVV10": [0.0, 0.0, 0.0], "optB88-vdW": [0.0, 0.0, 0.0], "RPBE": [0.0, -0.1, -0.4], "range": [0.0, 0.1, 0.4], "range_without_RPBE": [0.0, 0.0, 0.0]}}}, "in_rev-vdW-DF2": {"apart": {"Si2H6*": "Si to 2 Mo and 2 Si; H to 1 Mo; Si to 1 Mo and 1 Si; H to 1 Si", "SiH3*": "Si to 2 Mo and 2 Si; H to 1 Mo (×2)"}, "along_the_path": {"before": {"eV_against_the_top_on_the_structures_mesh": -0.16, "parting_Si1–Si5_Å": 2.95, "bonded": "Si to 2 Mo and 2 Si; H to 1 Mo (×2); Si to 2 Mo and 1 Si"}, "top": {"eV_against_the_top_on_the_structures_mesh": 0.0, "parting_Si1–Si5_Å": 3.3, "bonded": "Si to 2 Mo and 2 Si; H to 1 Mo (×2); Si to 2 Mo and 1 Si"}, "after": {"eV_against_the_top_on_the_structures_mesh": -0.28, "parting_Si1–Si5_Å": 4.03, "bonded": "Si to 2 Mo and 2 Si; H to 1 Mo (×2); Si to 2 Mo and 1 Si"}}, "at_the_top": {"bonds_to_the_slab_Å": {"Si1–Mo(s)": [2.58, 2.69], "Si1–Si(s)": [2.75, 2.77], "H3–Mo(s)": [1.84], "Si5–Si(s)": [2.4], "Si5–Mo(s)": [2.66, 3.04], "H6–Mo(s)": [1.86]}, "own_bonds_Å": {"Si1–H2": 1.51, "Si1–H3": 1.67, "Si1–H4": 1.51, "Si5–H6": 1.64, "Si5–H7": 1.51, "Si5–H8": 1.49}, "bader_charge_e": -0.41, "bader_charges_e": {"Si1": 1.57, "H2": -0.64, "H3": -0.56, "H4": -0.63, "Si5": 1.68, "H6": -0.58, "H7": -0.63, "H8": -0.63}, "work_function_eV": {"clean": 4.7, "with_it": 4.67}, "d_band_centre_of_the_bonded_atoms_when_clean_eV": -0.28, "largest_move_of_a_slab_atom_Å": 0.25, "wavenumbers_cm-1": "104i 117 154 199 272 281 340 462 479 535 590 603 634 764 920 976 1292 1356 1433 1495 2026 2035 2051 2144", "structure_Å": "Si1 0.00 0.00 1.73; H2 -0.08 -1.24 2.59; H3 -1.62 0.02 1.35; H4 -0.14 1.14 2.71; Si5 2.88 -1.60 1.82; H6 2.57 -3.15 1.41; H7 4.18 -1.83 2.56; H8 1.93 -1.36 2.94; Mo(s) -1.53 -0.12 -0.48; Mo(s) 1.54 0.07 -0.33; Si(s) 0.05 -2.13 -0.04; Si(s) 0.00 2.12 -0.03; Mo(s) 2.44 -2.95 -0.43; Si(s) 4.05 -0.69 -0.07"}}, "run_times": ["a search for a fragment's poses with the learned potential PET-MAD (80 atoms): 496 s on 16 vCPUs (AMD EPYC).", "a search for a step's saddles with the learned potential PET-MAD (80 atoms): 965 s on 16 vCPUs (AMD EPYC).", "rev-vdW-DF2 search for a saddle and its ends in our DFT code, with the learned potential PET-MAD choosing the steps, 3 runs (80 atoms): 260 to 2,670 s each on 16 vCPUs (AMD EPYC).", "rev-vdW-DF2 relaxation of a slab in our DFT code (72 atoms): 31 s on 16 vCPUs (AMD EPYC).", "rev-vdW-DF2 single point on a slab in our DFT code, with a search for lower electronic states, 3 runs (72 to 80 atoms): 15 to 427 s each on 16 vCPUs (AMD EPYC).", "r²SCAN+rVV10 single point on a slab in our DFT code, with a search for lower electronic states, 2 runs (72 to 80 atoms): 108 to 247 s each on 16 vCPUs (AMD EPYC).", "optB88-vdW single point on a slab in our DFT code, with a search for lower electronic states, 2 runs (72 to 80 atoms): 43 to 80 s each on 16 vCPUs (AMD EPYC).", "RPBE single point on a slab in our DFT code, with a search for lower electronic states, 2 runs (72 to 80 atoms): 35 to 56 s each on 16 vCPUs (AMD EPYC).", "searches for saddles and their ends with a learned potential, and not DFT (80 atoms): 20 s on one shared H100.", "rev-vdW-DF2 force constants of an adsorbate by finite differences in our DFT code, 2 runs (80 atoms): 432 to 445 s each on 16 vCPUs (AMD EPYC)."]}